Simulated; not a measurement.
{"formula": "SrEr2O4", "space_group": "Pnma", "property": "dielectric response", "method": {"name": "r²SCAN perturbation theory, at 0 K", "program": "our DFT code", "known_error": "In our tests against measurements, in r²SCAN, electronic permittivities of main-group and closed-shell compounds were typically 4% too high (65 crystals), and static ones under 20 were 4% off (85, mostly measured at room temperature); in oxides with 4f in the core, three electronic ones were within 7% and four static ones under 30 were 1 to 22% off."}, "notes": ["The indices and the reflectance, at normal incidence, hold well below the gap and above the vibrations, and the polarisability is by Clausius and Mossotti's relation. A single permittivity is a mean over directions, and the single index and the reflectance follow from the mean electronic permittivity. The principal indices are listed lowest first, and the birefringence is their spread.", "Tensors have x along a and y in the plane of a and b, and a Born tensor is that of the atom at its site's listed position, with a row for each direction of the field. An element's sites are numbered in the structure's order.", "The listed frequencies are harmonic, at Γ and transverse, with each degenerate set given once. Stability away from Γ wasn't calculated.", "The remaining notes are on the crystal's structure and ground state.", "Er is calculated as trivalent, with its 4f electrons held in the core, so their moment and levels are left out. Its PAW file is pslibrary's, regenerated with an added f projector that was set by agreement with VASP.", "The gap in r²SCAN is usually too narrow, but the 4f levels that are left out, above all Pr's and Tb's, can really lie inside a wide gap, and make the real one narrower still."], "values": {"static_permittivity": 17.4, "electronic_permittivity": 3.84, "ionic_permittivity": 13.6, "refractive_index": 1.96, "principal_refractive_indices": [1.937, 1.961, 1.985], "birefringence": 0.047, "reflectance_below_the_gap": 0.105, "electronic_polarisability_Å3_per_formula_unit": 11.5, "static_permittivity_tensor": [[18.8, 0, 0], [0, 17.5, 0], [0, 0, 16.0]], "electronic_permittivity_tensor": [[3.75, 0, 0], [0, 3.94, 0], [0, 0, 3.84]], "born_charges_e": [{"site": "Sr", "mean": 2.47, "tensor": [[2.61, 0, 0.06], [0, 2.36, 0], [0.05, 0, 2.45]]}, {"site": "Er1", "mean": 3.76, "tensor": [[3.41, 0, -0.16], [0, 3.93, 0], [-0.08, 0, 3.94]]}, {"site": "Er2", "mean": 3.71, "tensor": [[3.47, 0, -0.22], [0, 4.12, 0], [-0.14, 0, 3.53]]}, {"site": "O1", "mean": -2.47, "tensor": [[-2.33, 0, -0.01], [0, -2.64, 0], [0.09, 0, -2.45]]}, {"site": "O2", "mean": -2.5, "tensor": [[-2.86, 0, -0.05], [0, -2.61, 0], [-0.06, 0, -2.02]]}, {"site": "O3", "mean": -2.46, "tensor": [[-2.33, 0, 0.02], [0, -2.6, 0], [-0.02, 0, -2.46]]}, {"site": "O4", "mean": -2.51, "tensor": [[-1.98, 0, 0.38], [0, -2.56, 0], [0.53, 0, -2.98]]}], "infrared_active_frequencies_cm-1": [67, 76, 77, 91, 100, 104, 127, 136, 154, 168, 186, 194, 217, 232, 263, 278, 280, 292, 293, 295, 355, 358, 380, 415, 430, 450, 482, 482, 551, 557, 603, 608], "permittivity_that_each_adds": [0.74, 0.03, 0.0, 0.07, 0.03, 0.0, 0.31, 0.18, 1.29, 0.57, 0.0, 0.01, 0.0, 0.46, 4.38, 0.39, 2.76, 0.0, 1.69, 0.09, 0.0, 0.01, 0.0, 0.26, 0.09, 0.16, 0.0, 0.01, 0.0, 0.0, 0.0, 0.02], "other_optical_frequencies_cm-1": [59, 66, 73, 78, 83, 86, 91, 93, 95, 99, 109, 110, 113, 126, 146, 154, 168, 168, 185, 194, 199, 209, 244, 274, 284, 299, 300, 308, 329, 331, 334, 344, 352, 360, 379, 381, 390, 396, 427, 428, 428, 430, 445, 447, 490, 496, 566, 616, 624], "highest_polar_longitudinal_frequency_cm-1": 629}, "structure": {"cell": {"a": 9.999, "b": 3.366, "c": 11.805}, "sites": [["Sr", "4c", 0.247, 0.25, 0.1502], ["Er", "4c", 0.0756, 0.25, 0.388], ["Er", "4c", 0.0777, 0.25, 0.8903], ["O", "4c", 0.0746, 0.25, 0.5768], ["O", "4c", 0.2893, 0.25, 0.828], ["O", "4c", 0.3762, 0.25, 0.52], ["O", "4c", 0.4837, 0.25, 0.2835]], "relaxed_in": "r²SCAN", "starting_structure": "a calculated one from the Materials Project"}, "ground_state": {"method": "r²SCAN", "program": "our DFT code", "energy_above_hull_meV_per_atom": 0, "magnetic_order_without_4f_moments": "none"}, "notes_on_the_results": {"notes": ["Of the 13.6 that the ions add to the mean permittivity, 4.38 comes from the vibration at 263 cm⁻¹ (kinetic energy 88% O), 2.76 from that at 280 cm⁻¹ (80% O and 19% Er) and 1.69 from that at 293 cm⁻¹ (90% O). The lowest vibration that adds 0.1 or more is at 67 cm⁻¹ (78% Er and 18% O), and adds 0.74. The polar vibrations' mean frequency, weighted by what each adds and taken over inverse squares, is 179 cm⁻¹.", "The lowest optical vibration's kinetic energy is 84% Er, and the highest one's 96% O.", "The structure's symmetry forbids piezoelectricity."]}, "run_times": {"this_property": ["Our DFT code, r²SCAN DFPT Γ-point phonons, permittivity and Born charges with their ground state (28 atoms, 24 k-points, 160-point k-mesh for the field's response in a reduced basis): 16 min on 16 vCPUs (AMD EPYC)."]}}